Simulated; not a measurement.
{"formula": "V4Cr2Si3C3", "space_group": "C2/c", "property": "plasma frequency and Fermi velocity", "method": {"name": "r²SCAN", "program": "The DFT code and BoltzTraP2 26.3.1", "known_error": "In our tests on 28 metals, its plasma frequencies missed the measured ones by 13% in the median and were mostly too high, most of all in the magnets Fe and FeSn, at 1.7 and 2.6 times the measured."}, "notes": ["BoltzTraP2 interpolated the bands from 604 irreducible k-points. The sums over the Fermi surface are at 300 K, without spin–orbit coupling. The plasma frequency is Drude's, unscreened. All electrons are taken to have one mean free path λ, which isn't calculated. Correlations that make electrons heavier are left out.", "These are the figures of the magnetic order that is given, and can change much with that order.", "The remaining notes are on the crystal's structure and ground state.", "r²SCAN puts the magnetic metals Cr, Fe and Co too low in energy beside many of their compounds, so one that has been made can seem unstable, most of all where that element is among its competing phases.", "r²SCAN can give a metal moments that are too large, or that the real one lacks, and can choose the wrong order."], "structure": {"cell": {"a": 8.793, "b": 5.076, "c": 12.154, "beta": 103.96}, "sites": [["V", "8f", 0.1152, 0.0826, 0.0955], ["V", "8f", 0.2177, 0.0839, 0.4043], ["Cr", "8f", 0.054, 0.4162, 0.9106], ["Si", "4e", 0, 0.8952, 0.25], ["Si", "8f", 0.1559, 0.4275, 0.25], ["C", "4c", 0.25, 0.25, 0], ["C", "8f", 0.0841, 0.2475, 0.5]], "relaxed_in": "r²SCAN", "starting_structure": "a calculated one from the Open Quantum Materials Database"}, "values": {"plasma_frequency_eV": 2.58, "rms_fermi_velocity_1e5_m_per_s": 2.25, "resistivity_times_mean_free_path_1e-16_ohm_m2": 18.0, "lowest_plasma_frequency_eV": 2.16, "highest_plasma_frequency_eV": 2.77, "resistivity_times_mean_free_path_along_best_axis_1e-16_ohm_m2": 16.0, "resistivity_times_mean_free_path_along_worst_axis_1e-16_ohm_m2": 24.1}, "ground_state": {"method": "r²SCAN", "program": "dft", "energy_above_hull_meV_per_atom": 80, "magnetic_order": "antiferromagnetic"}, "notes_on_the_results": {"notes": ["The plasma frequency is 2.77 eV along b, 2.77 along a and 2.16 normal to the ab plane, with a root mean square of 2.58. On their own k-mesh, these sums have 0.55 states per eV and atom at the Fermi level.", "The resistivity times λ is 16.0 × 10⁻¹⁶ Ω m² along b, 16.1 along a and 24.1 normal to the ab plane, with a harmonic mean of 18.0."]}, "run_times": {"this_property": ["r²SCAN single point with band energies, 6 runs (24 atoms, 405 k-points, spin-polarised): from 74 s (bands at 85 k-points) to 3.0 min (bands at 320 k-points) on 16 vCPUs (AMD EPYC), summing to 13 min.", "BoltzTraP2, band interpolation and Boltzmann transport, 3 runs (24 atoms): from 6 s (20 bands, 85 irreducible k-points) to 7 s (22 bands, 604 irreducible k-points) on 4 vCPUs (AMD EPYC), summing to 20 s.", "Together these used 3.4 vCPU-hours."]}}